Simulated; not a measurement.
{"subject": "Diffusion of one Zr adatom on bare wurtzite ZnO(10-10)", "series": ["Adatoms on bare wurtzite ZnO(10-10), in which the adatom changes", "Zr adatoms on bare faces of compounds and semiconductors, in which the substrate changes"], "substrate": "The cell has Zn₆₄O₆₄ and one adatom, in 12.90 × 10.39 Å at 90°, and is 24.8 Å high. The slab was cut from the bulk crystal, with 4 bilayers, of which the lowest 2 are held. Its back is bare. Its lattice constants are r²SCAN+rVV10's. The clean slab was relaxed in each semilocal method, also from one random shake, which found nothing lower by over 0.02 eV.", "method": {"r²SCAN+rVV10": "Plane-wave PAW in the DFT code, with a cutoff of 570 eV (the middle of a smooth one), 2 × 2 k-points shifted off Γ, Gaussian smearing of 0.01 eV extrapolated to zero, and a dipole correction. Spin is collinear, with a free moment. Each site and saddle is converged to 0.03 eV/Å on DFT's own forces, and each saddle's DFT curvature along its path is negative or nearly zero, unless a doubt says otherwise. Forces had an SCF tolerance of 1e-6 eV an atom, which is looser than the default. Each energy had the default, and the program's search for lower electronic states.", "rev-vdW-DF2": "Converged in the same way in the same cell, with a cutoff of 510 eV. Its points began at r²SCAN+rVV10's, and it had no search of its own for other sites or paths.", "PBEsol": "Converged in the same way in the same cell, with a cutoff of 510 eV. Its points began at r²SCAN+rVV10's, and it had no search of its own for other sites or paths.", "HSE06+D3(BJ)": "Single points on r²SCAN+rVV10's structures, at 510 eV, with the search for lower electronic states. D3 has its published weights, under which its coefficients can jump along a path, so the barriers are HSE06's without it. Only each route's highest saddle was repeated.", "search": "The learned potential PET-MAD-S v1.6.0 and then PET-OMat-S v1.0.0, corrected to this case's 44 r²SCAN+rVV10 points, proposed the structures. From 18 unlike places it found 1 site and traced 3 paths between sites. Exchange with the surface's atoms isn't covered. Every energy here is DFT's, but which sites a saddle joins, and the stability of each point in other directions, rest on that corrected potential. One more round let routes stop at minima beneath the surface that lie above the lowest site, and gave no clearly lower route on the corrected potential.", "left_out": "The energies have no zero-point or thermal part, and no spin–orbit coupling. The cell is neutral, and the surface has no defects but those named."}, "known_errors": ["Against 87 measured barriers on flat faces, mostly of metals, r²SCAN+rVV10's median error is 26% (0.08 eV), more often too high than too low, which misses our mark of 20%. Between cases that share an adatom or a substrate and differ by over 0.1 eV, it has the right order in 169 of 186 pairs, with a mean error of 47% of the mean difference. The measurements have errors too, and those of different laboratories sometimes differ severalfold. Only 9 of them aren't on metals (Ge(001), Si(001), TiO2(110), graphene), and there the median error is 31% (0.09 eV), or 26% in PBEsol.", "Against 26 measured adsorption energies of metal atoms, nearly all on metals, r²SCAN+rVV10's median error is 26% (0.53 eV; always guessing the measured median gives 15%), and it binds too strongly in 21. That misses our mark of 10%.", "A harder search from other starts, begun on another potential, was made for 19 random cases of this sort (4 slower ones, on the less symmetric faces above all, had not ended, and may do worse). It changed 1 of 18 barriers by over 0.03 eV (+0.12 eV), and 3 more had a value in only one of the searches. Rearranged structures are only met by chance, and it met one over 0.1 eV below the usual search's lowest in 4 of those cases. In one its lowest site was 0.1 eV (3%) lower.", "Thicker or wider slabs of this sort weren't tried with an adatom."], "meanings": "An adsorption energy is from the clean slab and the free atom, and is negative where the atom binds. A barrier for hopping is the highest saddle on the lowest route that was found from the adatom's lowest site to a copy of it, less that site's energy. A structure counts as rearranged, and not as a site, if an atom of the slab has left its place, or if the adatom lies over 2 Å below where it would touch the slab from above (by covalent radii).", "doubts": ["Some of these results are doubtful; see the notes after them."], "energies_eV": {"barrier for hopping, in the easiest direction": {"r²SCAN+rVV10": 1.226, "rev-vdW-DF2": 1.518, "PBEsol": 1.589, "HSE06": 0.989}, "adsorption energy": {"r²SCAN+rVV10": -5.068, "rev-vdW-DF2": -5.83, "PBEsol": -5.932, "HSE06+D3(BJ)": -4.964}, "adsorption energy in the rearranged structure": {"r²SCAN+rVV10": -7.489}}, "not_found": ["r²SCAN+rVV10 has no barrier for hopping in any other direction, as the paths that were tried lead down into a rearranged structure."], "agreement_between_methods": ["The barrier for hopping spans 0.600 eV among these 4 methods, or 45% of their mean size.", "The adsorption energy spans 0.968 eV among these 4 methods, or 18% of their mean size.", "They agree on the sign of each energy that more than one of them gives."], "routes_in_r²SCAN+rVV10": {"barrier for hopping, in the easiest direction": "The route runs along [1-210]. On the corrected potential the route has 2 moves, of 2.5 and 0.8 Å, and advances by (-3.2, 0.0) Å."}, "sites_and_saddles_in_r²SCAN+rVV10": {"lowest site": {"nearest_neighbours_A": "1 O at 1.87, 1 O at 2.04", "height_over_the_clean_slab's_outermost_atom_A": 1.34, "most_displaced_atom_of_the_slab": "Zn, by 1.23 Å, with its neighbours 1 O at 2.05, 1 O at 2.12, 1 O at 2.23, 1 Zr at 2.77 Å", "adatom's_Bader_charge_e": 1.54, "adatom's_Hirshfeld_moment_muB": 0.85, "highest_filled_and_lowest_empty_level_at_the_sampled_k_points_from_the_vacuum_eV": {"HSE06+D3(BJ)": [-3.43, -3.3]}, "atoms_around_the_adatom_A": "Zr 0.00 0.00 0.00; O 1.17 0.88 -1.16; O -1.69 0.28 -1.11; Zn 1.20 -2.33 -0.90; Zn -0.34 1.24 -2.47; Zn -1.97 -1.57 -1.76; O -0.31 -2.17 -2.38; Zn 2.90 1.09 -2.15; O -0.35 3.15 -2.28; O 2.78 -2.19 -2.20; O -0.35 0.42 -4.16"}, "saddle of the hop in the easiest direction": {"energy_over_the_lowest_site_eV": 1.226, "nearest_neighbours_A": "1 O at 1.87, 1 Zn at 2.72", "height_over_the_clean_slab's_outermost_atom_A": 1.79, "most_displaced_atom_of_the_slab": "Zn, by 1.25 Å, with its neighbours 2 O at 2.08, 1 O at 2.19, 1 Zr at 2.72 Å", "adatom's_Bader_charge_e": 1.09, "adatom's_Hirshfeld_moment_muB": 1.66, "cell's_moment_muB": 2.0, "highest_filled_and_lowest_empty_level_at_the_sampled_k_points_from_the_vacuum_eV": {"r²SCAN+rVV10": [-3.67, -3.54], "HSE06+D3(BJ)": [-3.72, -3.39]}, "adatom's_rough_share_of_the_motion_along_the_path": 0.9, "atoms_around_the_adatom_A": "Zr 0.00 0.00 0.00; O -0.01 0.97 -1.60; Zn -0.01 -2.31 -1.43; Zn 1.64 1.20 -2.68; Zn -1.66 1.20 -2.68; O 3.17 0.54 -1.76; O -3.19 0.54 -1.75; O 1.57 -2.13 -2.77; O -1.60 -2.13 -2.77; Zn 3.12 -1.29 -2.09; Zn -3.15 -1.29 -2.09"}, "rearranged structure": {"energy_over_the_lowest_site_eV": -2.42, "nearest_neighbours_A": "1 O at 1.97, 1 O at 2.00, 1 O at 2.01, 1 O at 2.34", "height_over_the_clean_slab's_outermost_atom_A": -0.06, "most_displaced_atom_of_the_slab": "Zn, by 3.03 Å, with its neighbours 1 O at 2.02, 1 Zn at 2.41 Å", "adatom's_Bader_charge_e": 2.08, "adatom's_Hirshfeld_moment_muB": 0.68, "highest_filled_and_lowest_empty_level_at_the_sampled_k_points_from_the_vacuum_eV": {"r²SCAN+rVV10": [-3.89, -3.77]}, "atoms_around_the_adatom_A": "Zr 0.00 0.00 0.00; O 0.02 1.97 -0.08; O 1.77 -0.23 -0.91; O -1.79 -0.22 -0.88; O 0.00 -2.34 -0.07; Zn -1.83 -2.24 -0.91; Zn 1.82 -2.26 -0.93; Zn -1.63 0.46 -2.83; Zn 1.61 0.46 -2.84; Zn 3.34 0.59 -0.19; Zn -3.34 0.70 -0.19; Zn -1.54 3.01 -0.76; Zn 1.52 3.05 -0.79; O -0.01 -0.24 -3.66; O 1.62 2.41 -2.67; O -1.61 2.40 -2.68; O 3.18 2.42 0.15; O -3.19 2.51 0.09"}}, "clean_surface": {"band_edges_on_a_Γ_centred_2x2_mesh_from_the_vacuum_eV": {"r²SCAN+rVV10": [-5.91, -4.65], "HSE06+D3(BJ)": [-6.7, -4.17]}, "the_same_at_the_k_points_of_the_adatom's_runs,_which_can_miss_the_edges": {"r²SCAN+rVV10": [-6.07, -4.2], "HSE06+D3(BJ)": [-6.86, -3.74]}}, "free_atom": {"moment_muB": {"r²SCAN+rVV10": 4.0, "rev-vdW-DF2": 2.0, "PBEsol": 4.0, "HSE06+D3(BJ)": 4.0}, "note": "Each is that method's lowest state, while the real atom has 2 unpaired electrons (by ASE's table)."}, "notes_on_the_results": {"doubts": ["r²SCAN+rVV10 converged on a lower minimum than the one given, which the search's last paths don't include, so it may have missed a lower site.", "The search met a structure in which the atom has gone beneath the surface, or displaced or reacted with its atoms, and which is 2.42 eV lower in r²SCAN+rVV10. So any barriers are those of a metastable adatom, and the barrier to that structure, which wasn't calculated, may be lower.", "In r²SCAN+rVV10 a path between sites that is lower than the hop leads down into a rearranged structure, on the corrected potential. It wasn't counted as a hop, so the atom may well sink or react before it hops, and no rates are given.", "In r²SCAN+rVV10 the lowest site has partly filled or nearly touching levels, so the energy and moment there may depend on the cell and the k-mesh, and no polaron was sought.", "For the lowest site, the program warned in HSE06+D3(BJ) that the gap may close between the k-points.", "In r²SCAN+rVV10, rev-vdW-DF2 and PBEsol the spin differs between a site and its saddle. The barrier assumes that it changes freely, and a crossing of the two states elsewhere on the path could lie higher."]}, "run_times": ["r²SCAN+rVV10 relaxation of a clean slab (128 atoms): 177 s on 16 vCPUs (AMD EPYC).", "search for sites and paths on the learned potential PET-MAD-S v1.6.0 (129 atoms): 1,101 s on 16 vCPUs (AMD EPYC).", "r²SCAN+rVV10 single points that steer the search in the DFT code, 6 runs (129 atoms): 24 to 43 s each on one H100.", "search for sites and paths on the learned potential PET-OMat-S v1.0.0, corrected to the DFT points so far, 5 runs (129 atoms): 149 to 902 s each on 16 vCPUs (AMD EPYC, Intel Xeon).", "r²SCAN+rVV10 points that settle a minimum, and its search for lower states, in the DFT code, 4 runs (129 atoms): 42 to 99 s each on one H100.", "r²SCAN+rVV10 points that settle a saddle, and its search for lower states, in the DFT code, 3 runs (129 atoms): 39 to 81 s each on one H100.", "r²SCAN+rVV10 single point of a clean slab, with the search for lower states, in the DFT code (128 atoms): 124 s on 16 vCPUs (AMD EPYC).", "r²SCAN+rVV10 states of a free atom in the DFT code (1 atoms): 752 s on 8 vCPUs (AMD EPYC).", "r²SCAN+rVV10 single point of a clean slab, for its band edges, in the DFT code (128 atoms): 7 s on one H200.", "r²SCAN+rVV10 single points for the adatom's vibrations in the DFT code, 2 runs (129 atoms): 41 s each on one H100.", "rev-vdW-DF2 relaxation of a clean slab, 2 runs (128 atoms): 33 to 136 s each on 16 vCPUs (AMD EPYC).", "rev-vdW-DF2 single point of a clean slab, with the search for lower states, in the DFT code (128 atoms): 88 s on 16 vCPUs (AMD EPYC).", "rev-vdW-DF2 states of a free atom in the DFT code (1 atoms): 83 s on 8 vCPUs (AMD EPYC).", "rev-vdW-DF2 points that settle a saddle, and its search for lower states, in the DFT code (129 atoms): 144 s on one H100.", "rev-vdW-DF2 points that settle a minimum, and its search for lower states, in the DFT code (129 atoms): 72 s on one H100.", "PBEsol relaxation of a clean slab, 2 runs (128 atoms): 18 to 107 s each on 16 vCPUs (AMD EPYC).", "PBEsol single point of a clean slab, with the search for lower states, in the DFT code (128 atoms): 101 s on 16 vCPUs (AMD EPYC).", "PBEsol states of a free atom in the DFT code (1 atoms): 55 s on 8 vCPUs (AMD EPYC).", "PBEsol points that settle a saddle, and its search for lower states, in the DFT code (129 atoms): 78 s on one H100.", "PBEsol points that settle a minimum, and its search for lower states, in the DFT code (129 atoms): 70 s on one H100.", "HSE06+D3(BJ) single point of a clean slab, with the search for lower states, in the DFT code (128 atoms): 51 s on one H200.", "HSE06+D3(BJ) states of a free atom in the DFT code (1 atoms): 553 s on 8 vCPUs (Intel Xeon).", "HSE06+D3(BJ) single point of a clean slab, for its band edges, in the DFT code (128 atoms): 11 s on one H200.", "HSE06+D3(BJ) single points, with the search for lower states, in the DFT code (129 atoms): 188 s on one H100."]}